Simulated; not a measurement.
{"formula": "Y3Ga", "space_group": "Immm", "property": "electric field gradients and quadrupole couplings", "method": {"name": "r²SCAN", "program": "dft", "known_error": "In our tests on 74 crystals, 83 quadrupole couplings of various elements lay typically 10% from the measured ones, and within 25% four times in five, though small ones can be far off."}, "notes": ["The gradients are for atoms at rest. Vzz is the tensor's principal value of largest size. A coupling is the size of eQVzz/h, for the isotope's tabulated quadrupole moment Q (Stone, IAEA, INDC(NDS)-0833, 2021). A site's number counts its element's sites in the structure's order."], "caution": "Some of these results are doubtful; see the notes after them.", "structure": {"cell": {"a": 3.75, "b": 5.214, "c": 11.399}, "sites": [["Y", "2a", 0, 0, 0], ["Y", "4j", 0.5, 0, 0.2911], ["Ga", "2c", 0.5, 0.5, 0]], "relaxed_in": "r²SCAN", "starting_structure": "a calculated one from the Alexandria database"}, "values": {"sites": {"Y1": {"Vzz_1e21_V_per_m2": -4.65, "asymmetry": 0.77}, "Y2": {"Vzz_1e21_V_per_m2": 9.33, "asymmetry": 0.01}, "Ga": {"Vzz_1e21_V_per_m2": -0.43, "asymmetry": 0.79, "Vzz_axis": "along b", "isotope": "69Ga", "quadrupole_coupling_size_MHz": 1.77, "highest_NQR_line_MHz": 0.973}}}, "ground_state": {"method": "r²SCAN", "program": "dft", "energy_above_hull_meV_per_atom": 77, "magnetic_order": "none"}, "notes_on_the_results": {"notes": ["By Löwdin's projections, Ga's p orbital along the axis of Vzz holds 0.91 electrons, and the two across it 0.83 each on average. These counts move charge from anions to cations, so they compare only between sites with like neighbours, and to about 0.03 electron. In our tests an imbalance of under 0.2 electron followed the gradient poorly.", "At Y1 and Y2, a coarser mesh of k-points may change the gradient by up to a quarter, or by 0.04 × 10²¹ V/m² where it is small."]}, "run_times": {"this_property": ["r²SCAN single point with electric field gradients, 2 runs (4 atoms): 11 s (3,888 k-points) and 23 s (9,000 k-points) on 16 vCPUs (AMD EPYC).", "r²SCAN single point (4 atoms, 1,944 k-points): 31 s on 4 vCPUs (AMD EPYC).", "Together these used 11 vCPU-minutes."]}}